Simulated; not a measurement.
{"formula": "GaAlSb2", "space_group": "P-4m2", "property": "a dopant's or impurity's charge states, levels and formation energy", "of": {"defect": "interstitial Ta"}, "series": ["Guests between the atoms in GaAlSb2 (P-4m2)", "Ta between the atoms in different crystals"], "results": {"r²SCAN+rVV10": {"method": {"name": "r²SCAN+rVV10 supercell at one k-point, searched from several starting structures in PBEsol, corrected for its size, and set against HSE06's band edges, with the energies of the states that are stable or nearly so from a larger supercell of 96 atoms at four k-points", "program": "VASP 6.6.1 for the supercells and the alignment of the band edges, and our DFT code for the host's permittivities, gap in HSE06 and competing phases, with our own scripts for the search, the relaxations and the size correction", "known_error": "As it's run here, against 10 measured levels of interstitials (all in Si or Ge), this method was 0.08 eV off on average, or 7% of the gap (18% at worst), where guessing mid-gap is 27% off. Any that it didn't find in the gap (2) count as at its edge. That passed our mark. As it's run here, against 33 measured levels of 4d and 5d metals on a site (21 in Si or Ge), this method was 0.18 eV off on average, or 14% of the gap (35% at worst), and mostly too high, where guessing mid-gap is 26% off. Any that it didn't find in the gap (5) count as at its edge. That passed our mark. The tests of the method as it's run here weren't blind: the calculation, and our rules for which values count, were refined after results on those cases had been seen, though nothing was fitted to them. Formation energies were checked only for 8 interstitial 3d metals in Si, and were 0.43 eV (16%) from measured ones on average, and mostly too low.", "formation_energies": "They are VASP's, all lowered by 0.02 eV, which is our DFT code's difference from it on single points at a charge of +1, each with its own elements. That is because VASP's PAW files here are lighter."}, "values": {"host_band_gap_in_HSE06_eV": 1.09, "stable_charges": [2, 1, 0], "transition_levels": [{"charges": "+2/+1", "above_valence_band_eV": 0.48, "below_conduction_band_eV": 0.61}, {"charges": "+1/0", "above_valence_band_eV": 0.8, "below_conduction_band_eV": 0.29}], "formation_energy_with_fermi_level_at_valence_band_top_eV": {"+3": 2.94, "+2": 2.59, "+1": 3.07, "0": 3.87, "-1": 5.05, "-2": 7.02}, "formation_energy_with_fermi_level_in_mid_gap_eV": 3.62, "growth_for_these_energies": {"favours_the_defect": "most", "chemical_potentials_from_elements_at_0_K_eV": {"Ta": -0.41}, "in_equilibrium_with": ["solid GaSb from the Materials Project", "solid TaSb₂ from the Materials Project", "solid Ta₃Ga₂ from the Materials Project"]}, "unpaired_electrons": {"+2": 3, "+1": 2, "0": 1}, "capture_of_a_carrier": {"check_of_the_relaxation_energy": {"method": "r²SCAN+rVV10 in VASP, on its own structures, corrected for each cell's size", "in_the_first_supercell_at_one_k_point_eV": 0.1, "in_96_atoms_with_four_k_points_eV": 0.13}, "charge_before": 2, "captures": "electron", "zero_phonon_line_eV": 0.61, "relaxation_energy_eV": 0.1, "mean_phonon_energy_meV": 21, "huang_rhys_factor": 4.7, "classical_barrier_to_nonradiative_capture_eV": 0.64, "emission_peak_if_radiative_eV": 0.51, "emission_width_at_300_K_eV": 0.18}}, "bader_charges": {"method": "Bader's partition of r²SCAN+rVV10's density in our DFT code, on VASP's structures and spins, in units of e. They are usually much smaller than formal charges.", "by_the_cell's_charge": {"+2": {"guest": 0.74, "nearest_neighbours": [{"element": "Ga", "count": 2, "mean_charge": 0.27, "in_the_perfect_crystal": 0.4}, {"element": "Al", "count": 2, "mean_charge": 1.77, "in_the_perfect_crystal": 1.84}, {"element": "Sb", "count": 6, "mean_charge": -1.08, "in_the_perfect_crystal": -1.12}]}, "+1": {"guest": 0.65, "nearest_neighbours": [{"element": "Ga", "count": 2, "mean_charge": 0.23, "in_the_perfect_crystal": 0.4}, {"element": "Al", "count": 2, "mean_charge": 1.79, "in_the_perfect_crystal": 1.84}, {"element": "Sb", "count": 6, "mean_charge": -1.12, "in_the_perfect_crystal": -1.12}]}, "0": {"guest": 0.56, "nearest_neighbours": [{"element": "Ga", "count": 2, "mean_charge": 0.2, "in_the_perfect_crystal": 0.4}, {"element": "Al", "count": 2, "mean_charge": 1.81, "in_the_perfect_crystal": 1.84}, {"element": "Sb", "count": 6, "mean_charge": -1.16, "in_the_perfect_crystal": -1.12}]}}}, "second_code": {"method": "Our DFT code repeated the stable states in r²SCAN+rVV10 as single points on VASP's structures and spins, with its own PAW files and its own energies of the elements. It then searched each for a lower electronic state, with the spin free and the atoms held. The structures, the band edges, any change in a larger supercell and any hydrogen-like estimate are taken from the first calculation, so those aren't checked.", "levels_above_valence_band": {"(+2/+1)": {"VASP_eV": 0.48, "dft_eV": 0.5, "difference_as_percent_of_the_gap": 1.7}, "(+1/0)": {"VASP_eV": 0.8, "dft_eV": 0.81, "difference_as_percent_of_the_gap": 1.5}}, "formation_energy_from_the_elements_in_mid_gap": {"VASP_eV": 3.22, "dft_eV": 3.2, "difference_as_percent": -0.6}, "search_by_charge": {"+2": "It found no state more than 0.05 eV lower.", "+1": "It found no state more than 0.05 eV lower.", "0": "It found no state more than 0.05 eV lower."}}}, "HSE06": {"method": {"name": "HSE06 supercell at one k-point, with the atoms relaxed from where r²SCAN+rVV10 left them after a search in PBEsol, and corrected for its size, with r²SCAN+rVV10's changes of energy in a larger supercell of 96 atoms at four k-points", "program": "Our DFT code, after the semilocal runs in VASP 6.6.1, with our own scripts for the search, the relaxations and the size correction", "known_error": "As it's run here, against 9 measured levels of interstitials (all in Si or Ge), this method was 0.13 eV off on average, or 12% of the gap (28% at worst), where guessing mid-gap is 26% off. Any that it didn't find in the gap (2) count as at its edge. That missed our pass mark, since it lacked over a fifth of the levels. It gave no value for 1 more. As it's run here, against 33 measured levels of 4d and 5d metals on a site (21 in Si or Ge), this method was 0.12 eV off on average, or 10% of the gap (32% at worst), and mostly too high, where guessing mid-gap is 26% off. Any that it didn't find in the gap (6) count as at its edge. That passed our mark. The tests of the method as it's run here weren't blind: the calculation, and our rules for which values count, were refined after results on those cases had been seen, though nothing was fitted to them."}, "values": {"host_band_gap_eV": 1.09, "stable_charges": [2, 1, 0], "transition_levels": [{"charges": "+2/+1", "above_valence_band_eV": 0.49, "below_conduction_band_eV": 0.6}, {"charges": "+1/0", "above_valence_band_eV": 0.83, "below_conduction_band_eV": 0.27}], "capture_of_a_carrier": {"check_of_the_relaxation_energy": {"method": "r²SCAN+rVV10 in VASP, on its own structures, corrected for each cell's size", "in_the_first_supercell_at_one_k_point_eV": 0.1, "in_96_atoms_with_four_k_points_eV": 0.13}, "charge_before": 2, "captures": "electron", "zero_phonon_line_eV": 0.6, "relaxation_energy_eV": 0.11, "mean_phonon_energy_meV": 21, "huang_rhys_factor": 5.3, "classical_barrier_to_nonradiative_capture_eV": 0.55, "emission_peak_if_radiative_eV": 0.49, "emission_width_at_300_K_eV": 0.18}}}, "DD-RSH-CAM": {"method": {"name": "DD-RSH-CAM supercell at one k-point, with the atoms relaxed from where r²SCAN+rVV10 left them after a search in PBEsol, and corrected for its size, with r²SCAN+rVV10's changes of energy in a larger supercell of 96 atoms at four k-points", "program": "Our DFT code, after the semilocal runs in VASP 6.6.1, with our own scripts for the search, the relaxations and the size correction", "known_error": "As it's run here, against 9 measured levels of interstitials (all in Si or Ge), this method was 0.23 eV off on average, or 20% of the gap (54% at worst), and mostly too high, where guessing mid-gap is 26% off. Any that it didn't find in the gap (2) count as at its edge. That missed our pass mark, since it lacked over a fifth of the levels. It gave no value for 1 more. As it's run here, against 31 measured levels of 4d and 5d metals on a site (21 in Si or Ge), this method was 0.17 eV off on average, or 13% of the gap (32% at worst), and mostly too high, where guessing mid-gap is 25% off. Any that it didn't find in the gap (6) count as at its edge. That passed our mark. It gave no value for 2 more. The tests of the method as it's run here weren't blind: the calculation, and our rules for which values count, were refined after results on those cases had been seen, though nothing was fitted to them."}, "values": {"host_band_gap_eV": 1.16, "stable_charges": [2, 1, 0], "transition_levels": [{"charges": "+2/+1", "above_valence_band_eV": 0.5, "below_conduction_band_eV": 0.66}, {"charges": "+1/0", "above_valence_band_eV": 0.84, "below_conduction_band_eV": 0.33}], "capture_of_a_carrier": {"check_of_the_relaxation_energy": {"method": "r²SCAN+rVV10 in VASP, on its own structures, corrected for each cell's size", "in_the_first_supercell_at_one_k_point_eV": 0.1, "in_96_atoms_with_four_k_points_eV": 0.13}, "charge_before": 2, "captures": "electron", "zero_phonon_line_eV": 0.66, "relaxation_energy_eV": 0.1, "mean_phonon_energy_meV": 21, "huang_rhys_factor": 4.7, "classical_barrier_to_nonradiative_capture_eV": 0.77, "emission_peak_if_radiative_eV": 0.56, "emission_width_at_300_K_eV": 0.17}}}}, "agreement": "The functionals r²SCAN+rVV10, HSE06 and DD-RSH-CAM agree that this defect can turn positive (a donor level), and that it is stable at a charge of +2, +1 and 0. A level counts here however deep it is, and needn't dope the crystal. Of the levels that can be compared, (+1/0) differs most: r²SCAN+rVV10, HSE06 and DD-RSH-CAM put it 73%, 76% and 72% of the way up their gaps, and differ by 4% of the gap. These results aren't independent: the hybrids start from r²SCAN+rVV10's structures and spins, or from each other's, and try no other charge, and r²SCAN+rVV10 takes HSE06's band edges.", "formation_energy_from_the_elements_in_mid_gap": {"about": "The guest comes from its element at 0 K, and any atom that it replaces returns to its own, so no compound limits their chemical potentials. The Fermi level is in the middle of HSE06's gap, and each method has its own lowest charge there. The elements have r²SCAN's structures and magnetic orders in each method, but for weak moments and moves worth under 0.05 eV, and any change that r²SCAN found in a larger supercell is added in each. Unless it's noted otherwise, the r²SCAN and rev-vdW-DF2 values are VASP's, shifted by our DFT code's difference from it on single points in r²SCAN. The HSE06 value comes from the same code and supercells as its levels, with no dispersion forces. The rev-vdW-DF2 value comes from single points in VASP on r²SCAN's structures and spins, at each charge within 0.5 eV of the lowest in r²SCAN. HSE06's and rev-vdW-DF2's formation energies haven't been checked against measurements. HSE06's value rests on elemental Ta, and a hybrid is poorly suited to a metal with partly filled d bands.", "r²SCAN+rVV10": {"program": "VASP, shifted towards our DFT code", "charge": 1, "energy_eV": 3.2}, "HSE06": {"program": "our DFT code", "charge": 1, "energy_eV": 3.25, "by_charge_with_fermi_level_at_valence_band_top_eV": {"+2": 2.21, "+1": 2.71, "0": 3.53}}, "rev-vdW-DF2": {"program": "VASP, shifted towards our DFT code", "charge": 1, "energy_eV": 3.34}, "agreement": {"on_the_sign": "they agree", "spread_eV": 0.14, "spread_as_percent_of_the_mean_size": 4}}, "explaining_quantities": {"about": "These are for the first supercell, and the charges that came out stable, except those whose energy is only an estimate. Each functional relaxes from the last one's structure, and stops once it's predicted to gain under 8 meV more (16 in r²SCAN, after its first step), so distances may be a few hundredths of an Å off its own minimum, or still the last one's. One k-point can split bonds that should be equal, by as much as 6% for a soft centre in a narrow gap, and so a splitting of that size doesn't show a real distortion. A guest's move off its site may be false too. Orbitals are Kohn–Sham ones at the supercell's one k-point, which misses the band edges, and count from that functional's own valence-band top with no correction for the cell's charge, so they aren't transition levels. The nearest atoms needn't all be bonded.", "host_band_edges_on_r²SCAN+rVV10's_structure_with_the_mean_potentials_aligned": {"r²SCAN+rVV10": {"valence_band_top_eV": 0.0, "conduction_band_bottom_eV": 0.73}, "HSE06": {"valence_band_top_eV": -0.23, "conduction_band_bottom_eV": 0.86}}, "host_static_permittivity_in_r²SCAN_principal_values": [13.6, 13.6, 13.6], "r²SCAN+rVV10": {"moments_and_shares": "within VASP's atomic spheres", "by_charge": {"+2": {"nearest_atoms_Å": {"Ga": [2.74, 2.74], "Al": [2.8, 2.8], "Sb": [3.07, 3.07, 3.07, 3.08, 3.08, 3.11]}, "largest_move_of_a_host_atom_Å": 0.13, "the_cell's_moment_μB": 3, "moment_on_the_guest_μB": 1.43, "highest_filled_orbital": {"eV": -0.12, "percent_on_the_guest": 43}, "lowest_empty_orbital": {"eV": 0.67, "percent_on_the_guest": 48}}, "+1": {"nearest_atoms_Å": {"Ga": [2.64, 2.7], "Al": [2.8, 2.81], "Sb": [3.05, 3.06, 3.08, 3.09, 3.11, 3.16]}, "largest_move_of_a_host_atom_Å": 0.17, "the_cell's_moment_μB": 2, "moment_on_the_guest_μB": 0.98, "highest_filled_orbital": {"eV": 0.37, "percent_on_the_guest": 47}, "lowest_empty_orbital": {"eV": 0.82, "percent_on_the_guest": 45}}, "0": {"nearest_atoms_Å": {"Ga": [2.6, 2.62], "Al": [2.81, 2.82], "Sb": [3.07, 3.07, 3.1, 3.11, 3.12, 3.13]}, "largest_move_of_a_host_atom_Å": 0.16, "the_cell's_moment_μB": 1, "moment_on_the_guest_μB": 0.53, "highest_filled_orbital": {"eV": 0.56, "percent_on_the_guest": 47}, "lowest_empty_orbital": {"eV": 1.05, "percent_on_the_guest": 53}}}}, "HSE06": {"moments_and_shares": "Hirshfeld's and Voronoi's, in our DFT code", "by_charge": {"+2": {"nearest_atoms_Å": {"Ga": [2.75, 2.76], "Al": [2.81, 2.81], "Sb": [3.06, 3.06, 3.06, 3.06, 3.06, 3.09]}, "largest_move_of_a_host_atom_Å": 0.14, "the_cell's_moment_μB": 3, "moment_on_the_guest_μB": 1.77, "highest_filled_orbital": {"eV": -0.14, "percent_on_the_guest": 28}, "lowest_empty_orbital": {"eV": 1.08, "percent_on_the_guest": 28}}, "+1": {"nearest_atoms_Å": {"Ga": [2.64, 2.71], "Al": [2.82, 2.83], "Sb": [3.04, 3.05, 3.07, 3.08, 3.09, 3.15]}, "largest_move_of_a_host_atom_Å": 0.15, "the_cell's_moment_μB": 2, "moment_on_the_guest_μB": 1.21, "highest_filled_orbital": {"eV": 0.44, "percent_on_the_guest": 30}, "lowest_empty_orbital": {"eV": 1.24, "percent_on_the_guest": 25}}, "0": {"nearest_atoms_Å": {"Ga": [2.61, 2.62], "Al": [2.82, 2.83], "Sb": [3.06, 3.07, 3.09, 3.1, 3.11, 3.12]}, "largest_move_of_a_host_atom_Å": 0.15, "the_cell's_moment_μB": 1, "moment_on_the_guest_μB": 0.65, "highest_filled_orbital": {"eV": 0.64, "percent_on_the_guest": 30}, "lowest_empty_orbital": {"eV": 1.47, "percent_on_the_guest": 28}}}}, "DD-RSH-CAM": {"moments_and_shares": "Hirshfeld's and Voronoi's, in our DFT code", "by_charge": {"+2": {"nearest_atoms_Å": {"Ga": [2.77, 2.77], "Al": [2.81, 2.81], "Sb": [3.05, 3.06, 3.06, 3.06, 3.07, 3.08]}, "largest_move_of_a_host_atom_Å": 0.14, "the_cell's_moment_μB": 3, "moment_on_the_guest_μB": 1.78, "highest_filled_orbital": {"eV": -0.18, "percent_on_the_guest": 24}, "lowest_empty_orbital": {"eV": 1.09, "percent_on_the_guest": 27}}, "+1": {"nearest_atoms_Å": {"Ga": [2.66, 2.72], "Al": [2.82, 2.83], "Sb": [3.04, 3.04, 3.06, 3.07, 3.09, 3.16]}, "largest_move_of_a_host_atom_Å": 0.15, "the_cell's_moment_μB": 2, "moment_on_the_guest_μB": 1.23, "highest_filled_orbital": {"eV": 0.43, "percent_on_the_guest": 30}, "lowest_empty_orbital": {"eV": 1.25, "percent_on_the_guest": 26}}, "0": {"nearest_atoms_Å": {"Ga": [2.62, 2.64], "Al": [2.82, 2.82], "Sb": [3.05, 3.06, 3.08, 3.11, 3.11, 3.11]}, "largest_move_of_a_host_atom_Å": 0.14, "the_cell's_moment_μB": 1, "moment_on_the_guest_μB": 0.67, "highest_filled_orbital": {"eV": 0.63, "percent_on_the_guest": 30}, "lowest_empty_orbital": {"eV": 1.46, "percent_on_the_guest": 28}}}}}, "structure": {"host": {"relaxed_in": "r²SCAN+rVV10", "relaxed_by": "our DFT code", "cell": {"a": 4.338, "c": 6.129}, "sites": [["Ga", "1a", 0, 0, 0], ["Al", "1c", 0.5, 0.5, 0.5], ["Sb", "2g", 0, 0.5, 0.2487]], "starting_structure": "an ordered model of a disordered alloy, made by putting other elements into a structure from the Materials Project or the Crystallography Open Database and relaxing it with the learned potential PET-OMat"}, "defect_in_r²SCAN+rVV10": {"supercell_vectors_Å": [[-4.338, -8.677, -6.129], [4.338, -8.677, 6.129], [-8.677, 4.338, 6.129]], "the_16_nearest_atoms_from_the_guest_by_charge_Å": {"+2": [["Ga", -2.26, 0.0, -1.55], ["Ga", 2.24, -0.02, -1.58], ["Al", 0.03, 2.27, 1.65], ["Al", -0.01, -2.26, 1.66], ["Sb", -2.14, 2.2, 0.06], ["Sb", 2.14, -2.2, 0.04], ["Sb", 2.17, 2.18, 0.01], ["Sb", -0.03, 0.0, -3.08], ["Sb", -2.18, -2.17, 0.06], ["Sb", 0.0, 0.01, 3.11], ["Ga", -2.14, -4.35, -1.48], ["Al", 0.01, -2.22, -4.56], ["Al", 0.0, 2.21, -4.57], ["Ga", -2.13, 4.36, -1.49], ["Ga", 2.12, -4.38, -1.5], ["Al", 4.34, -2.15, 1.57]], "+1": [["Ga", -2.15, -0.05, -1.52], ["Ga", 2.17, 0.0, -1.6], ["Al", -0.01, -2.25, 1.67], ["Al", 0.06, 2.28, 1.66], ["Sb", -2.12, 2.2, 0.1], ["Sb", 2.14, -2.18, 0.06], ["Sb", 2.18, 2.18, 0.05], ["Sb", 0.05, 0.03, 3.09], ["Sb", -2.18, -2.22, 0.13], ["Sb", -0.02, 0.0, -3.16], ["Ga", -2.1, 4.34, -1.47], ["Ga", -2.13, -4.34, -1.46], ["Ga", 2.14, -4.35, -1.49], ["Ga", 2.18, 4.33, -1.52], ["Al", -4.32, 2.14, 1.61], ["Al", 0.02, -2.23, -4.58]], "0": [["Ga", -2.18, -0.03, -1.43], ["Ga", 2.15, 0.02, -1.5], ["Al", 0.04, 2.29, 1.63], ["Al", -0.02, -2.27, 1.66], ["Sb", 0.03, 0.02, 3.07], ["Sb", 2.1, -2.24, 0.09], ["Sb", -2.14, 2.23, 0.13], ["Sb", -0.06, 0.0, -3.11], ["Sb", 2.15, 2.25, 0.07], ["Sb", -2.19, -2.24, 0.15], ["Al", -0.02, -2.22, -4.53], ["Al", 0.0, 2.2, -4.54], ["Ga", -2.12, 4.37, -1.42], ["Ga", -2.14, -4.36, -1.41], ["Ga", 2.12, -4.36, -1.46], ["Al", 4.31, -2.15, 1.59]]}}}, "notes": {"on all the methods": ["Charges from +3 to −3 were calculated, in a supercell of 48 atoms whose images lie 11.5 Å apart. There, at one mean-value k-point, away from Γ, VASP relaxed 175 defect structures with PBEsol, and then, with r²SCAN+rVV10, the best at each charge that the defect held. A relaxation stops, often at its first step in the second functional, once it is predicted to gain under 4 meV more in the first or 8 meV in the second (16 after its first step), and that gain is counted. One that runs out of steps may have up to 50 meV left. The size correction (after Kumagai and Oba) uses a static permittivity of 13.6. Of the structures in PBEsol, 120 began from random places, at charges of +3, +2, +1, 0 and −1. An earlier best structure at each such charge was also relaxed further in PBEsol, towards a tolerance of 0.2 meV. Where PBEsol left other forms near the best there, the lowest few were relaxed in r²SCAN+rVV10 too. Last, two in PBEsol began from the best structure of a nearby charge. That stage found no clearly lower state that is counted.", "Only its likeliest places and some random ones were calculated, so a lower one may have been missed.", "A guest that takes a host atom's site, and leaves that atom between the others, can count as this defect too, but the search often misses such forms. The values aren't compared with those of the two as separate defects, which may cost less.", "Only the nearest neighbours are listed, so longer bonds may be left out.", "Every value leaves out spin–orbit coupling, which in r²SCAN+rVV10 narrows the host's gap by 0.21 eV (28%). It is strong in the 5d shell of Ta, so any level or spin that involves that shell is less sure.", "The host was relaxed with its symmetry kept. On a coarser k-mesh that both codes took, VASP's gap with the supercell's PAW files differs from our DFT code's in HSE06 by +0.032 eV (+2.9%), and in DD-RSH-CAM by +0.132 eV (+11.2%). The conduction-band bottom is set by our DFT code's gap, so depths below it from VASP's cells would change by as much against VASP's own.", "DD-RSH-CAM's share of exact exchange comes from the electronic permittivity in r²SCAN, and wasn't made self-consistent. Fitted to the screening in the random-phase approximation on r²SCAN's bands, its inverse range is 1.15 Å⁻¹.", "The search can still miss a lower structure. In 91 settled defects of a random sample, twelve further random starting structures at each charge that they held lowered the least energy at some Fermi level by over 0.1 eV in 11, in r²SCAN's first supercell. The median of those falls was 0.4 eV (17% of the gap), and the largest 1.9 eV. Counting unstable charges too, 27 of 424 states fell by over 0.1 eV. This record's search had one more round than was tested there, and how often that still misses a structure wasn't measured.", "To scale any error here, 0.1 eV is 9.1% of this crystal's gap in HSE06. The tests and other runs of ours that the methods' notes cite mostly used earlier builds of the programs."], "on r²SCAN+rVV10": ["Aligned by the mean electrostatic potential, HSE06's valence-band top lies 0.23 eV below r²SCAN+rVV10's, and its conduction-band bottom 0.13 eV above r²SCAN+rVV10's, whose gap is 0.73 eV with the supercell's settings. Unless it is said below, a deep level stays put while those edges move, so its depth changes by that edge's shift.", "With r²SCAN+rVV10, VASP also relaxed the states that are stable or nearly so in a larger supercell, of 96 atoms whose images lie 15.0 Å apart, and corrected them likewise. That changed their energies by +0.04 eV at +2, +0.09 eV at +1, +0.08 eV at 0 and +0.05 eV at −1. In that cell they and the perfect crystal were last relaxed with four k-points in place of one, which by itself changed their energies by up to 0.11 eV. The results include those changes, while the structures and the relaxation that follows a capture are the first cell's. Any other charge takes the change of the nearest one that was repeated. Counting from the valence-band top, the first cell alone gave (+2/+1) at 0.43 eV; (+1/0) at 0.81 eV.", "No negative state was found to be stable in the gap (though the crossing (0/−1) lies only 0.09 eV inside the conduction band).", "At a charge of +2, with three unpaired electrons and 79% of the atoms' spin on one Ta, it has 2 Ga at 2.74 Å, 2 Al at 2.80 Å and 6 Sb at 3.07 to 3.11 Å. At a charge of +1, with two unpaired electrons and 79% of the atoms' spin on one Ta, it has 2 Ga at 2.64 to 2.70 Å, 2 Al at 2.81 Å and 6 Sb at 3.05 to 3.16 Å. At a charge of 0, with one unpaired electron and 77% of the atoms' spin on one Ta, it has 2 Ga at 2.61 Å, 2 Al at 2.81 Å and 6 Sb at 3.07 to 3.13 Å.", "These energies put the crystal 4 meV per atom above its competing phases of other formulas, which is within the functional's error, so it is taken as level with them, which narrows the chemical potentials' range or fixes them. From its element at 0 K, whatever else that would form, it costs 0.41 eV less.", "At a charge of +2 the defect can capture an electron from the conduction-band bottom, which frees 0.61 eV. The atoms then move, by 2.5 amu^½ Å in mass-weighted distance, and give 0.10 eV to phonons, so the emission peaks at 0.51 eV. By the forces that set off that motion, the phonons' mean energy is 21 meV, and so the Huang–Rhys factor is 4.7. That makes the band 0.11 eV wide at half its height in the cold, and 0.18 eV at 300 K. The two states' parabolas cross 0.64 eV up, which is the classical barrier to capture without light. Any error in HSE06's gap passes into these energies. Stiff modes rule the phonons' mean energy, so the Huang–Rhys factor is a lower bound. This isn't the light of a transition within Ta's own d or f shells, which wasn't calculated. In our tests of an earlier version of this method in GaN, emission peaks were 0.15 to 0.9 eV too low, or 4 to 26% of its gap.", "At a charge of −3 at least one starting structure didn't settle, or moved atoms too far out for this cell, and is left out. Where Ta has a partly filled d or f shell, its levels are less sure, since r²SCAN misplaces such a shell.", "With the Fermi level at the valence-band top, the formation energy is 9.52 eV at a charge of −3. By these runs that charge is never stable, and in a larger cell the defect may not keep it.", "At a charge of −2, where it isn't stable, the last carriers may be the band's own, which only so small a cell holds near the defect.", "The chemical potentials rest on energies at 0 K in r²SCAN+rVV10, by our DFT code, of the elements, the host and any competing phases, each relaxed within its symmetry and searched for lower magnetic states in small cells. Those phases were picked from lists of known and predicted crystals by earlier calculations and learned potentials' estimates, so one may have been missed. Unmeasured cells that seem to be only the host with a little of the guest weren't counted."], "on HSE06": ["Our DFT code then relaxed the perfect cell and eight of the defect's structures in HSE06, on the same lattice but without dispersion forces. The perfect cell's atoms moved by up to 0.01 Å, which gained 0.00 eV, and the defect's structures were given the same moves beforehand. The valence-band top and the gap of 1.09 eV are HSE06's by our DFT code for the crystal's own cell, whose atoms were relaxed likewise, but on a k-mesh and with its symmetry kept. That hardly changed the gap.", "At each structure's end our DFT code searched for a lower electronic state, with the net spin free. The atoms were held in that search, so it can miss a state that is lower only once they have moved. For the states that count it found none more than 0.03 eV lower.", "With r²SCAN+rVV10, VASP also relaxed the states that are stable or nearly so in a larger supercell, of 96 atoms whose images lie 15.0 Å apart, and corrected them likewise. That changed their energies by +0.04 eV at +2, +0.09 eV at +1, +0.08 eV at 0 and +0.05 eV at −1. In that cell they and the perfect crystal were last relaxed with four k-points in place of one, which by itself changed their energies by up to 0.11 eV. HSE06 wasn't run in that cell, and its energies at those charges are given the same changes. Any other charge takes the change of the nearest one that was repeated.", "As the Fermi level rises through the gap, the defect's charge goes from +2 to +1, then 0. (+2/+1) lies 0.49 eV above the valence-band top and 0.60 eV below the conduction-band bottom. (+1/0) lies 0.83 eV above the valence-band top and 0.27 eV below the conduction-band bottom. No negative state was found to be stable in the gap (though the crossing (0/−1) lies only 0.12 eV inside the conduction band).", "Counting from the valence-band top, the study from r²SCAN+rVV10's energies, in the same gap, has (+2/+1) at 0.48 eV; (+1/0) at 0.80 eV.", "At a charge of +2, with three unpaired electrons and 59% of the atoms' spin on one Ta, it has 2 Ga at 2.76 Å, 2 Al at 2.81 Å and 6 Sb at 3.06 to 3.09 Å. At a charge of +1, with two unpaired electrons and 60% of the atoms' spin on one Ta, it has 2 Ga at 2.64 to 2.71 Å, 2 Al at 2.82 Å and 6 Sb at 3.04 to 3.15 Å. At a charge of 0, with one unpaired electron and 63% of the atoms' spin on one Ta, it has 2 Ga at 2.61 Å, 2 Al at 2.82 Å and 6 Sb at 3.06 to 3.12 Å.", "The defect's own relaxation in HSE06 gained 0.03 eV at +3, 0.01 eV at +2, 0.01 eV at +1, 0.01 eV at 0, 0.00 eV at −1, 0.00 eV at −2 and 0.01 eV at −3.", "At a charge of +2 the defect can capture an electron from the conduction-band bottom, which frees 0.60 eV. The atoms then move, by 2.7 amu^½ Å in mass-weighted distance, and give 0.11 eV to phonons, so the emission peaks at 0.49 eV. By the forces that set off that motion, the phonons' mean energy is 21 meV, and so the Huang–Rhys factor is 5.3. That makes the band 0.11 eV wide at half its height in the cold, and 0.18 eV at 300 K. The two states' parabolas cross 0.55 eV up, which is the classical barrier to capture without light. Any error in HSE06's gap passes into these energies. Stiff modes rule the phonons' mean energy, so the Huang–Rhys factor is a lower bound. This isn't the light of a transition within Ta's own d or f shells, which wasn't calculated. This hybrid's light, as it's calculated here, wasn't checked against measurement.", "At a charge of −3 at least one starting structure didn't settle, or moved atoms too far out for this cell, and is left out. Where Ta has a partly filled d or f shell, its levels are less sure, since its starting structures and spins come from semilocal functionals, and a hybrid too can misplace such a shell."], "on DD-RSH-CAM": ["Our DFT code then relaxed the perfect cell and eight of the defect's structures in DD-RSH-CAM, on the same lattice but without dispersion forces. The perfect cell's atoms moved by up to 0.02 Å, which gained 0.02 eV, and the defect's structures were given the same moves beforehand. The valence-band top and the gap of 1.16 eV are DD-RSH-CAM's by our DFT code for the crystal's own cell, whose atoms were relaxed likewise, but on a k-mesh and with its symmetry kept. That narrowed the gap by 0.01 eV. DD-RSH-CAM's share of exact exchange falls from 100% at short range to 8% at long range, which is the inverse of the crystal's electronic permittivity, and is half way between at 0.4 Å.", "At each structure's end our DFT code searched for a lower electronic state, with the net spin free. The atoms were held in that search, so it can miss a state that is lower only once they have moved. For the states that count it found none more than 0.03 eV lower.", "With r²SCAN+rVV10, VASP also relaxed the states that are stable or nearly so in a larger supercell, of 96 atoms whose images lie 15.0 Å apart, and corrected them likewise. That changed their energies by +0.04 eV at +2, +0.09 eV at +1, +0.08 eV at 0 and +0.05 eV at −1. In that cell they and the perfect crystal were last relaxed with four k-points in place of one, which by itself changed their energies by up to 0.11 eV. DD-RSH-CAM wasn't run in that cell, and its energies at those charges are given the same changes. Any other charge takes the change of the nearest one that was repeated.", "As the Fermi level rises through the gap, the defect's charge goes from +2 to +1, then 0. (+2/+1) lies 0.50 eV above the valence-band top and 0.66 eV below the conduction-band bottom. (+1/0) lies 0.84 eV above the valence-band top and 0.33 eV below the conduction-band bottom. No negative state was found to be stable in the gap (though the crossing (0/−1) lies only 0.02 eV inside the conduction band).", "Counting from the valence-band top, the study from r²SCAN+rVV10's energies, in HSE06's gap of 1.1 eV, has (+2/+1) at 0.48 eV; (+1/0) at 0.80 eV. That puts (+2/+1) 0.61 eV and (+1/0) 0.29 eV below HSE06's conduction-band bottom.", "At a charge of +2, with three unpaired electrons and 59% of the atoms' spin on one Ta, it has 2 Ga at 2.77 Å, 2 Al at 2.81 Å and 6 Sb at 3.05 to 3.08 Å. At a charge of +1, with two unpaired electrons and 61% of the atoms' spin on one Ta, it has 2 Ga at 2.66 to 2.72 Å, 2 Al at 2.82 Å and 6 Sb at 3.04 to 3.16 Å. At a charge of 0, with one unpaired electron and 64% of the atoms' spin on one Ta, it has 2 Ga at 2.63 Å, 2 Al at 2.82 Å and 6 Sb at 3.05 to 3.11 Å.", "The defect's own relaxation in DD-RSH-CAM gained 0.03 eV at +3, 0.02 eV at +2, 0.01 eV at +1, 0.01 eV at 0, 0.01 eV at −1, 0.01 eV at −2 and 0.02 eV at −3.", "At a charge of +2 the defect can capture an electron from the conduction-band bottom, which frees 0.66 eV. The atoms then move, by 2.7 amu^½ Å in mass-weighted distance, and give 0.10 eV to phonons, so the emission peaks at 0.56 eV. By the forces that set off that motion, the phonons' mean energy is 21 meV, and so the Huang–Rhys factor is 4.7. That makes the band 0.11 eV wide at half its height in the cold, and 0.17 eV at 300 K. The two states' parabolas cross 0.77 eV up, which is the classical barrier to capture without light. Any error in DD-RSH-CAM's gap passes into these energies. Stiff modes rule the phonons' mean energy, so the Huang–Rhys factor is a lower bound. This isn't the light of a transition within Ta's own d or f shells, which wasn't calculated. This hybrid's light, as it's calculated here, wasn't checked against measurement.", "At a charge of −3 at least one starting structure didn't settle, or moved atoms too far out for this cell, and is left out. Where Ta has a partly filled d or f shell, its levels are less sure, since its starting structures and spins come from semilocal functionals, and a hybrid too can misplace such a shell."]}, "run_times": ["HSE06 single point, with a search for lower states, in our DFT code, 2 runs (48 to 49 atoms): 128 to 298 s each on 8 vCPUs (AMD EPYC).", "HSE06 relaxation, with a search for lower states, in our DFT code, 9 runs (48 to 49 atoms): 73 to 1,322 s each on 8 vCPUs (AMD EPYC, Intel Xeon).", "HSE06 band edges of the host in our DFT code (4 atoms): 7 s on 16 vCPUs (AMD EPYC).", "HSE06 relaxation of the host's own cell in our DFT code (4 atoms): 20 s on 8 vCPUs (Intel Xeon).", "HSE06 band edges of the host in our DFT code (4 atoms): 28 s on 8 vCPUs (Intel Xeon).", "DD-RSH-CAM single point, with a search for lower states, in our DFT code, 2 runs (48 to 49 atoms): 149 to 889 s each on 8 vCPUs (AMD EPYC, Intel Xeon).", "DD-RSH-CAM relaxation, with a search for lower states, in our DFT code, 9 runs (48 to 49 atoms): 109 to 1,433 s each on 8 vCPUs (AMD EPYC, Intel Xeon).", "DD-RSH-CAM band edges of the host in our DFT code (4 atoms): 7 s on 16 vCPUs (AMD EPYC).", "DD-RSH-CAM relaxation of the host's own cell in our DFT code (4 atoms): 11 s on 8 vCPUs (AMD EPYC).", "DD-RSH-CAM band edges of the host in our DFT code (4 atoms): 43 s on 8 vCPUs (Intel Xeon).", "HSE06 single point of a reference in our DFT code (1 atoms): 13 s on 8 vCPUs (AMD EPYC).", "r²SCAN+rVV10 single point, with a search for lower states, in our DFT code, 4 runs (48 to 49 atoms): 51 to 120 s each on 8 vCPUs (AMD EPYC, Intel Xeon).", "r²SCAN+rVV10 single point of a reference in our DFT code (1 atoms): 4 s on 8 vCPUs (AMD EPYC)."]}